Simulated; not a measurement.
{"formula": "YTeO3(NO3)", "space_group": "Cmce", "property": "spin–orbit splittings at the band edges", "method": {"name": "r²SCAN with spin–orbit coupling", "program": "dft", "known_error": "In our tests on 11 semiconductors with no atom heavier than tellurium, r²SCAN's split-off energies were typically 5% under the measured ones (in Carrier and Wei, arXiv:cond-mat/0403409), while its gaps are usually too narrow, and its spin splittings have had only one test against measurement (Sakano et al., arXiv:1205.3005)."}, "notes": ["The bands, and so the gap, were made self-consistent with spin–orbit coupling, with no atom moved.", "The crystal has an inversion, which with time reversal keeps every level twofold, so no band's spins are split.", "Coordinates of k are in the reciprocal axes of the conventional cell.", "The remaining notes are on the crystal's structure and ground state.", "The gap in r²SCAN+rVV10 is typically 20 to 30% too narrow, by our tests."], "values": {"r²SCAN_gap_without_the_coupling_eV": 3.15, "r²SCAN_gap_with_the_coupling_eV": 3.15, "valence_top_at": "zone-boundary point k = (0, 1, 0)", "conduction_bottom_at": "zone-boundary point k = (0, 1, 0)", "valence_spin_splitting_meV": 0, "valence_spin_splitting_coefficient_α_eV_Å": 0, "conduction_spin_splitting_meV": 0, "conduction_spin_splitting_coefficient_α_eV_Å": 0}, "structure": {"cell": {"a": 7.671, "b": 15.312, "c": 8.726}, "sites": [["Y", "8f", 0, 0.227, 0.0066], ["N", "8f", 0, 0.1015, 0.2616], ["Te", "8e", 0.25, 0.3952, 0.25], ["O", "8f", 0, 0.053, 0.3714], ["O", "8f", 0, 0.0761, 0.1249], ["O", "8f", 0, 0.1335, 0.8044], ["O", "8f", 0, 0.1859, 0.2783], ["O", "16g", 0.219, 0.1817, 0.5819]], "relaxed_in": "r²SCAN+rVV10", "starting_structure": "a calculated one from the Open Quantum Materials Database"}, "ground_state": {"method": "r²SCAN+rVV10", "program": "dft", "energy_above_hull_meV_per_atom": 20, "magnetic_order": "none"}, "notes_on_the_results": {"notes": ["Without the coupling, neither edge is a threefold level that lies clear of the other bands, so no split-off energy is given."]}, "run_times": {"this_property": ["r²SCAN single point (36 atoms, 3×3×3 k-mesh): 18 s on 4 vCPUs (AMD EPYC).", "r²SCAN single point (36 atoms, 90 k-points): 21 s on 16 vCPUs (AMD EPYC).", "r²SCAN single point with band energies (36 atoms, 3×3×3 k-mesh, bands at 50 k-points): 17 s on 16 vCPUs (AMD EPYC).", "r²SCAN single point with band energies (36 atoms, 3×3×3 k-mesh, bands at 4 k-points): 17 s on 4 vCPUs (AMD EPYC).", "r²SCAN+SOC single point with band energies (36 atoms, 3×3×3 k-mesh, with a search for the band edges over many further k-points): 24 s on 16 vCPUs (AMD EPYC).", "Together these used 19 vCPU-minutes."]}}